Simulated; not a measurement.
{"material": "amorphous Ta₅₁Al₄₉ oxide", "family": "amorphous high-κ oxides", "design": {"base": "Ta", "second": "Al", "second_percent": 49, "third": null, "third_percent": 0, "fourth": null, "fourth_percent": 0, "nitrogen": 0}, "nominal_atomic_percent": {"Al": 16.28, "O": 66.78, "Ta": 16.94}, "method": "The learned potential PET-MAD-S 1.6 cooled 6 melts of about 102 atoms (starting temperature 3900 to 4300 K) at 85 to 94 K/ps, with its pressure corrected to DFT's, to 45% of their starting temperature, and then to 300 K in a few ps. r²SCAN+rVV10 then relaxed each glass's atoms and volume at 0 K. Springs kept the hot anions from pairing. So fast a quench leaves more disorder than a real glass has, and the composition may really crystallise or unmix. VASP then calculated the cells in r²SCAN+rVV10 at one k-point, without spin. A cell counts as relaxed if no force is over 0.15 eV/Å. A learned potential proposes how the ions follow a strain or a field, and directions in which it slides are pinned. That can leave one cell's modulus a fifth too high. The moduli are Voigt's averages, an upper bound. Neighbours are counted within 1.32 times the cation's usual distance to its three nearest anions, and their means are over the cations. The mean bond length averages each kind of bond's median. The formation energy is from the elements' crystals and molecules, whose runs had their own cutoff and k-meshes, with no correction. The electrons' responses are plain r²SCAN's. The spectrum is of independent electrons on a finer mesh, with the empty bands raised by HSE06's shift. Tauc's line is fitted where α is 30,000 to 200,000 per cm, and no gap is given where it ends well below the cells' lowest transitions. The index is at 633 nm, from ε∞ in a finite field, with that spectrum's dispersion.", "check_against_measurements": {"summary": "Against measurements on dense films and bulk glasses of oxides and oxynitrides, this method's mean error, and its root-mean-square error in a change, were: density 1% low and 5% (45 cases); Young's modulus 18% low and 21% (29 cases); index 1% high and 3% (34 cases); dielectric constant κ 3% low and 37% (76 cases); Tauc gap 13% low and 23% (31 cases, and 1 with no value). Over amorphous materials of all sorts, they were 1% high and 2% for 50 bond lengths, and 1% high and 13% for 53 coordination numbers. No formation energy or thermal conductivity was compared.", "properties": {"density": {"bar": "met", "least_change_taken_as_resolved": "12%"}, "Young's modulus": {"bar": "missed, with an error in a change of 21% (23% among films), against a bar of 11% and 64% for predicting no change", "least_change_taken_as_resolved": "26%"}, "refractive index": {"bar": "missed, with an error in a change of 4.1% among films, against a bar of 3.5% and 19% for predicting no change", "least_change_taken_as_resolved": "7%"}, "dielectric constant κ": {"bar": "missed, with an error in a change of 37% (45% among films), against a bar of 15% and 90% for predicting no change", "least_change_taken_as_resolved": "57%"}, "Tauc gap": {"bar": "missed, with an error in a change of 23%, against a bar of 9% and 39% for predicting no change", "least_change_taken_as_resolved": "26%"}, "mean bond length": {"bar": "missed, with an error in a change of 2.7% among films, against a bar of 2% and 22% for predicting no change", "least_change_taken_as_resolved": "4%"}, "mean coordination number": {"bar": "missed, with an error in a change of 13% (15% among films), against a bar of 10% and 69% for predicting no change", "least_change_taken_as_resolved": "17%"}}}, "density_g_per_cm3": {"mean": 5.857, "standard_error": 0.115, "cells": 6}, "youngs_modulus_gpa": {"mean": 98.729, "standard_error": 9.231, "cells": 6}, "refractive_index": {"mean": 1.907, "standard_error": 0.026, "cells": 4}, "static_dielectric_constant": {"mean": 12.192, "standard_error": 1.078, "cells": 4}, "tauc_gap_ev": {"mean": 4.972, "standard_error": 0.039, "cells": 4}, "mean_coordination": {"mean": 5.034, "standard_error": 0.044, "cells": 6}, "mean_bond_length_angstrom": {"mean": 1.887, "standard_error": 0.004, "cells": 6}, "formation_energy_ev_per_atom": {"mean": -3.083, "standard_error": 0.009, "cells": 6}, "reuss_lower_bound_on_youngs_modulus_gpa": 83.984, "neighbours": {"Al": {"O": {"number": 4.52, "median_distance_angstrom": 1.8}}, "O": {"Al": {"number": 1.102, "median_distance_angstrom": 1.8}, "Ta": {"number": 1.402, "median_distance_angstrom": 1.956}}, "Ta": {"O": {"number": 5.529, "median_distance_angstrom": 1.956}}}, "spectrum": {"note": "Near and below the gap it includes the defect states that so fast a quench leaves.", "photon_energy_ev": [4.0, 4.5, 5.0, 5.5, 6.0, 6.5, 7.0, 7.5, 8.0], "epsilon_2": [0.0, 0.0, 0.031, 0.459, 1.606, 2.975, 3.595, 3.818, 3.688]}, "notes_on_the_results": {"remarks": ["HSE06's highest filled and lowest empty levels at Γ, which may be a defect's, lie 4.87, 4.93, 4.81, 4.96 eV apart in the cells. It puts the six levels on each side of the gap 1.12 eV further apart, on average, than r²SCAN does.", "Tauc's line is fitted to the cells' mean r²SCAN spectrum of independent electrons, raised by that much, where α is 30,000 to 200,000 cm⁻¹. α first reaches 10,000 cm⁻¹ at 5.15 eV and 100,000 cm⁻¹ at 5.70 eV.", "The cells' own indices are 1.888, 1.946, 1.842, 1.950, and those cells' mean density is 5.949 g/cm³."]}, "run_times": ["melt and quench on the learned potential PET-MAD-S 1.6 (with VASP's single points, to correct its pressure), 5 runs (102 to 103 atoms): 3,236 to 5,761 s each on 4 vCPUs (AMD EPYC, Intel Xeon).", "r²SCAN+rVV10 relaxation in VASP, 6 runs (102 to 103 atoms): 278 to 1,707 s each on 16 vCPUs (AMD EPYC, Intel Xeon).", "r²SCAN response to a field in VASP, 4 runs (102 to 103 atoms): 1,417 to 2,252 s each on 16 vCPUs (AMD EPYC, Intel Xeon).", "r²SCAN response to a field in VASP (again, by damped steps, as the Born charges had missed their sum rule), 2 runs (102 atoms): 1,532 to 3,707 s each on 16 vCPUs (AMD EPYC, Intel Xeon).", "r²SCAN+rVV10 force constants in VASP, 4 runs (102 to 103 atoms): 587 to 762 s each on 16 vCPUs (AMD EPYC, Intel Xeon).", "r²SCAN+rVV10 elastic constants in VASP, 6 runs (102 to 103 atoms): 669 to 1,318 s each on 16 vCPUs (AMD EPYC, Intel Xeon).", "HSE06 levels in VASP, 4 runs (102 to 103 atoms): 152 to 222 s each on 16 vCPUs (AMD EPYC, Intel Xeon).", "r²SCAN optical spectrum in VASP, 4 runs (102 to 103 atoms): 532 to 954 s each on 16 vCPUs (AMD EPYC, Intel Xeon).", "melt and quench on the learned potential PET-MAD-S 1.6 (102 atoms): 5,480 s on 4 vCPUs (Intel Xeon)."]}